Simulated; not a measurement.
{"formula": "La2GeAt2", "space_group": "P-3m1", "property": "relaxed structure and formation energy", "method": {"name": "r²SCAN+rVV10", "program": "our DFT code", "known_error": "On layered crystals in our tests, it missed measured formation enthalpies by 0.08 eV per atom and volumes by 1.9% on average."}, "notes": ["A learned potential took the relaxation's first steps, and DFT finished it. No distortion of lower symmetry was looked for, except any that an order of spins or orbitals brings, so the crystal may be unstable against one.", "The values with spin–orbit coupling rest on a further run, with no atom moved. All the others leave it out. In our tests on six compounds, our DFT code and VASP differed by 0.01 eV per atom on average in the coupling's effect on the formation energy.", "The hull is built from a list of measured and predicted phases of these elements, in the same method. Most of those were relaxed by a learned potential and then loosely by DFT, which in a few left the potential's cell as it was.", "Nearly all the compounds of At from which the hull is built are copies of like elements' compounds, so a missing competing phase is likelier than usual.", "Spin–orbit coupling, left out unless a result names it, is strong in At. In our r²SCAN tests it raised four astatides' formation energies by 0.2 eV per At atom, lowered KAtF₄'s by as much, and narrowed the astatides' gaps by up to 0.9 eV.", "Astatine has no stable isotope, so this crystal is radioactive.", "Its two gaps alone don't show whether spin–orbit coupling has inverted the bands.", "With spin–orbit coupling a gap in r²SCAN+rVV10 is usually too narrow, unless the bands are inverted, so it needn't be nearer the real one than the gap without."], "caution": "Some of these results are doubtful; see the notes after them.", "structure": {"cell": {"a": 4.492, "c": 11.165}, "sites": [["La", "2d", "1/3", "2/3", 0.1496], ["Ge", "1a", 0, 0, 0], ["At", "2d", "1/3", "2/3", 0.6549]], "relaxed_in": "r²SCAN+rVV10", "before_relaxation": {"source": "a guess, made by putting other elements into another crystal's structure, with its cell estimated from like compounds, by learned potentials and a fit to DFT's volumes", "space_group": "P-3m1", "cell": {"a": 4.463, "c": 11.8}, "sites": [["La", "2d", "1/3", "2/3", 0.1461], ["Ge", "1a", 0, 0, 0], ["At", "2d", "1/3", "2/3", 0.6632]]}}, "values": {"formation_energy_eV_per_atom": -1.339, "energy_above_hull_meV_per_atom": 0, "band_gap_eV": 0.53, "gap_is_direct": false, "least_direct_gap_eV": 0.58, "density_g_per_cm3": 6.56, "volume_Å3_per_atom": 39.02, "magnetic_order": "none", "formation_energy_with_spin_orbit_eV_per_atom": -1.261, "band_gap_with_spin_orbit_eV": 0.28, "least_direct_gap_with_spin_orbit_eV": 0.51, "dimensions_of_bonding": 2, "is_polar": false, "nearest_neighbours_Å": {"La–Ge": 3.08, "La–At": 3.39}, "neighbours": {"La": "3 Ge at 3.08 Å and 3 At at 3.39 Å", "Ge": "6 La at 3.08 Å [octahedron, angles 87 to 93°]", "At": "3 La at 3.39 Å"}, "lowest_mixture_of_other_formulas": [{"formula": "La6Ge3At5", "space_group": "C2/m", "share_of_atoms": 0.772, "formation_energy_eV_per_atom": -1.305, "structure_is_by_analogy": true}, {"formula": "LaAt3", "space_group": "Cmcm", "share_of_atoms": 0.138, "formation_energy_eV_per_atom": -1.492, "structure_is_by_analogy": true}, {"formula": "La5Ge5At3", "space_group": "C2/m", "share_of_atoms": 0.09, "formation_energy_eV_per_atom": -1.136, "structure_is_by_analogy": true}], "energy_above_that_mixture_meV_per_atom": -23}, "notes_on_the_results": {"notes": ["With a gap as narrow as this crystal's, r²SCAN+rVV10 can put the wrong valley lowest, as it does in Ge.", "The strongest bonds, judged by their lengths, form layers, and the shortest contact between those is At–At at 4.32 Å.", "The formation energy is relative to double hcp La, diamond Ge and solid At₂ (a calculated form, as the solid has never been made).", "Another structure of this formula, one built by analogy with a form of La₂GeI₂, in space group R-3m, lies 2 meV per atom below the crystal, which counts as a tie, and has nearly the same volume.", "The relaxed crystal is itself among the listed phases, one built by analogy with a form of La₂GeI₂.", "No moments survive from a start with parallel spins.", "The band gap is indirect, from Γ to M. The least direct gap lies at M.", "At its size, the gap in r²SCAN+rVV10 is typically 20 to 40% too narrow, by our tests, and can be under half the real one."]}, "run_times": {"relaxation_and_ground_state": ["The learned potential PET-MAD, first guess at the structure, which DFT may not use (5 atoms): 11 s on 4 vCPUs (AMD EPYC).", "Our DFT code, r²SCAN+rVV10 single point, 3 runs (5 atoms): from 16 s (72 k-points) to 26 s (288 k-points) on 4 vCPUs, summing to 68 s.", "Our DFT code, r²SCAN+rVV10 relaxation (5 atoms, 144 k-points, 21 steps): 4.0 min on 4 vCPUs (Intel Xeon).", "Our DFT code, r²SCAN+rVV10 relaxation (5 atoms, 243 k-points, 6 steps): 30 s on 16 vCPUs (AMD EPYC).", "Our DFT code, r²SCAN+rVV10 single point with band energies, 2 runs (5 atoms, 144 k-points): 20 s (bands at 13 k-points) and 28 s (bands at 70 k-points) on 4 vCPUs (Intel Xeon).", "Our DFT code, r²SCAN+rVV10+SOC single point with band energies (5 atoms, 72 k-points, bands at 8 k-points): 77 s on 4 vCPUs (Intel Xeon).", "Our DFT code, r²SCAN+rVV10+SOC single point with band energies (5 atoms, 72 k-points, with a search for the band edges over many further k-points): 59 s on 16 vCPUs (AMD EPYC).", "Together these used 53 vCPU-minutes."]}}